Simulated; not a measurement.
{"title": "Dissociative adsorption, on bare Mo(110): Ta(NMe₂)₅ dissociates at its bond to NMe₂", "sort": "dissociative adsorption", "process": "Steps of this sort occur in chemical vapour and atomic layer deposition. These molecules and this surface are one of many combinations that were calculated for comparison, and need not be a working process.", "equation": "Ta(NMe₂)₅ → Ta(NMe₂)₄* + NMe₂*", "notation": "A star marks what is bound to the surface. NMe₂ is dimethylamido.", "surface": "bare Mo(110)", "molecules": ["Ta(NMe₂)₅, pentakis(dimethylamido)tantalum (PDMAT)"], "series": [{"series": "on several surfaces: Ta(NMe₂)₅ dissociates at its bond to NMe₂", "what_changes": "the surface", "here": "bare Mo(110)"}, {"series": "on bare Mo(110): TaL₅ dissociates at its bond to L", "what_changes": "the ligand L", "here": "NMe₂"}], "method": {"slab": "The slab was cut from the bulk crystal, with 4 atomic layers. The lowest 2 are held at the bulk's places. The cell has r²SCAN+rVV10's own lattice constants. For this record DFT relaxed all but the 32 held atoms of the slab's 64 (Mo₆₄), in a periodic cell of 10.89 by 10.89 Å at 109° (1.12 nm²) that is 27.5 Å high.", "dft": "Plane-wave PAW DFT in our DFT code, with a cutoff of 510 eV (around which the plane waves fade out), a 3×3 mesh of k-points centred on Γ, Gaussian smearing of 0.2 eV and a dipole correction. Each gas is one molecule in a box, at the same cutoff. Structures were converged on r²SCAN+rVV10's own forces, to 0.03 eV/Å unless a doubt says otherwise, by our optimiser, in which a learned potential only chooses the next point. Each energy is then a single point with a search for lower electronic states, magnetic ones included. The values in rev-vdW-DF2 and RPBE are such single points on r²SCAN+rVV10's structures, and not those methods' own minima or saddles. RPBE has no dispersion term, so can put a state that dispersion binds, as it does a large adsorbed molecule, far too high.", "search": "Paths were searched with the potential PET-MAD (PET-MAD-S 1.6, learned from r²SCAN without spin), with D3(BJ) added. From 6 choices of reacting atoms it relaxed 224 poses with the bonds half made, tried to climb from 37 of them to saddles, and drove the bonds from 20 other starts, and found 9 paths, repeats included. The choices were of these sorts: over one Mo atom; with the molecule's Ta brought to a Mo atom bonded to ten Mo, and its N to a Mo atom bonded to ten Mo; with only the ligand brought to a Mo atom bonded to ten Mo. A second learned potential made 177 further searches for saddles and relaxed 200 poses of the adsorbed gas. The path that is given began as the second potential's proposal. 5 of the lowest paths were then tried in DFT. The record gives one that runs downhill from the gas if there is one, and otherwise the lowest, preferring those without side reactions. A lower path, or another reaction altogether, may exist. Any barrier between the gas and the path's start wasn't searched for in DFT.", "warnings": "The optimiser's points go through the program's interface for dynamics, which can warn of a trajectory's energy whenever the search jumps to an unrelated structure. A real change of electronic state at a given structure shows against its single point, and is then listed as a doubt."}, "known_errors": ["This sort of step missed our check against measurements. Against 10 barriers from the gas to the dissociation of H₂, CH₄ and NH₃ on elemental metals, derived from experiments, r²SCAN+rVV10 was off by 0.34 eV on average (55% of their mean size), and too low in 9. Of 24 differences over 0.3 eV between those cases, r²SCAN+rVV10 had the right sign in 24, and was off by 0.26 eV (35%) on average. Most of the references are for a rigid face, where ours relaxes. That of H₂ on Ru is on the way in from the gas, where ours is a later saddle. No precursor was checked.", "In 97 random steps of this kind, searched with one potential, a second search with twice the tries found a path more than 0.1 eV lower, or one with no barrier, in 16, where barriers averaged 0.9 eV. Three slower ones hadn't ended, and neither search can find a mechanism that wasn't among its routes.", "On our structures, mostly of non-metals, VASP's single points repeated 133 of r²SCAN+rVV10's barriers to 0.008 eV on average (1% of their mean size), and 159 reaction energies to 0.012 eV (1%). A finer k-mesh moved such values by under 0.01 eV on average (under 1%), and by 0.17 eV at most.", "Energies are electronic ones, extrapolated to no smearing, with no zero-point, thermal or entropy terms and no spin–orbit coupling. They hold for this slab and coverage, and the slab's size wasn't varied for this case."], "doubts": ["Some of these results are doubtful; see the notes after them."], "reacting_bonds": {"site_and_mechanism": "over one Mo atom", "bonds_to_break": ["Ta65–N76"], "pairs_that_the_search_drew_together": ["Ta65–Mo52", "N76–Mo52"]}, "outcome": "No barrier was found along this path. DFT followed it downhill to the reacted state. It starts 2.47 eV below the reactants apart, with the gas's nearest atom 2.1 Å from one of the surface's. That took a rough scan of the bonds' lengths out of a shallow minimum, which rose by no more than 0.01 eV.", "values": [{"quantity": "barrier from the path's start to its end", "definition": "No saddle was found, in r²SCAN+rVV10. The other methods didn't test that.", "eV": {"r²SCAN+rVV10": 0.0}}, {"quantity": "reaction energy", "definition": "The energy of the path's end less that of the reactants apart. It's negative where the step releases energy. The product is the minimum in which this path ends, and may not be the lowest.", "eV": {"r²SCAN+rVV10": -3.1, "rev-vdW-DF2": -2.68, "RPBE": 0.91}, "agreement": "The slab's 2 methods with dispersion agree on the sign, and span 0.42 eV, or 14% of r²SCAN+rVV10's value. RPBE, without dispersion, has the opposite sign to r²SCAN+rVV10."}, {"quantity": "reaction energy to the lowest product found", "definition": "The same equation's energy, to the lowest product of a separate search over sites and conformers, which a learned potential proposed and DFT relaxed. No path to that product was calculated. This case's series take this value. Its route or site, before it relaxed: with only the ligand brought to a Mo atom bonded to ten Mo. In it Ta65 is bonded to N103, N76, N94, N85, Mo62, Mo61 and Mo50; N67 is bonded to C66, C68, Mo56 and Mo52.", "eV": {"r²SCAN+rVV10": -4.31, "rev-vdW-DF2": -3.8, "RPBE": -0.19}, "agreement": "The slab's 2 methods with dispersion agree on the sign, and span 0.51 eV, or 12% of r²SCAN+rVV10's value. RPBE, without dispersion, has the same sign as r²SCAN+rVV10."}], "states": {"about": "All of these are r²SCAN+rVV10's, unless a key names another method. An atom's number is its place in the cell, and a bonded neighbour is any atom within about 1.3 times the sum of the covalent radii, which at a saddle can be a mere contact. Energies count from the surface before the step, with any arriving gas far away. Where a molecule has no bound empty level, its LUMO is a state of its box. A d band's centre is taken from 10 eV below the Fermi level to 5 eV above. The dipole is the whole cell's, and is positive where its positive end is on top.", "in_order": [{"state": "the surface before the step", "is": "a minimum", "bonded_neighbours_Å": {"Mo52": "10 Mo at 2.65 to 3.14"}, "bader_charges_e": {"Mo52": -0.07}, "work_function_eV": 4.74, "d_band_centres_from_the_fermi_level_eV": {"Mo52": -0.34}, "dipole_e_Å": 0.08}, {"state": "the arriving gas", "is": "a molecule of TaC₁₀H₃₀N₅", "lengths_Å": {"Ta65–N76": 2.04}, "bonded_neighbours_Å": {"Ta65": "N94 1.98, N67 2.03, N103 2.03, N76 2.04, N85 2.04", "N76": "C77 1.45, C75 1.45, Ta65 2.04"}, "bader_charges_e": {"Ta65": 2.64, "N76": -1.21}, "homo_lumo_gap_eV": {"r²SCAN+rVV10": 3.62}}, {"state": "the path's start", "is": "a minimum", "energy_eV": -2.47, "lengths_Å": {"Ta65–N76": 2.6, "Ta65–Mo52": 3.09, "N76–Mo52": 2.16}, "bonded_neighbours_Å": {"Mo52": "N76 2.16, 10 Mo at 2.63 to 3.26, Ta65 3.09", "Ta65": "N103 2.07, N67 2.08, N85 2.25, N94 2.28, N76 2.60, Mo51 2.91, Mo56 2.94, Mo52 3.09, Mo55 3.21", "N76": "C77 1.45, C75 1.46, Mo52 2.16, Ta65 2.60"}, "bader_charges_e": {"Mo52": 0.29, "Ta65": 2.08, "N76": -1.17, "sum over the atoms from the gas": -0.96}, "work_function_eV": 3.17, "dipole_e_Å": 1.02, "other_bonds_since_the_reactants": "Mo51–Ta65, Mo55–Ta65, Mo55–N85, Mo56–Ta65, Mo56–N94, Mo60–C95 and Mo60–H100 formed"}, {"state": "the path's end", "is": "a minimum", "energy_eV": -3.1, "lengths_Å": {"Ta65–N76": 4.02, "Ta65–Mo52": 3.5, "N76–Mo52": 2.25}, "bonded_neighbours_Å": {"Mo52": "N76 2.25, 10 Mo at 2.61 to 3.26, Ta65 3.50", "Ta65": "N67 2.05, N103 2.08, N85 2.15, N94 2.34, Mo51 2.87, Mo55 3.02, Mo56 3.03, Mo52 3.50", "N76": "C77 1.46, C75 1.47, Mo64 2.16, Mo52 2.25"}, "bader_charges_e": {"Mo52": 0.27, "Ta65": 1.91, "N76": -1.18, "sum over the atoms from the gas": -1.1}, "work_function_eV": 3.07, "dipole_e_Å": 1.08, "other_bonds_since_the_reactants": "Mo51–Ta65, Mo54–H90, Mo55–Ta65, Mo55–N85, Mo56–Ta65, Mo56–N94, Mo60–H100 and Mo64–N76 formed"}]}, "structures": {"about": "Positions in Å of the reacting groups and the atoms that hold them, with the vacuum along +z. The slab is periodic in its plane, so two bonded atoms may be printed a cell apart. The minima and saddles are r²SCAN+rVV10's.", "the path's start": "Mo51 5.41 0.02 12.57; Mo52 4.60 2.50 12.82; Mo54 9.10 -2.58 12.58; Mo55 8.08 0.01 12.78; Mo56 7.25 2.60 12.75; Mo60 10.04 2.54 12.60; Mo64 1.80 2.57 12.60; Ta65 6.21 1.19 15.11; C66 3.80 -0.98 15.45; N67 4.98 -0.30 15.90; C68 5.31 -0.92 17.19; H69 3.34 -0.45 14.60; H70 4.01 -2.02 15.10; H71 3.04 -1.05 16.24; H72 6.25 -0.54 17.59; H73 5.38 -2.01 17.08; H74 4.52 -0.73 17.92; C75 4.13 4.19 15.31; N76 4.17 2.78 14.91; C77 2.88 2.26 15.37; H78 3.20 4.67 14.90; H79 4.99 4.76 14.94; H80 4.06 4.32 16.40; H81 2.79 1.19 15.24; H82 2.03 2.77 14.83; H83 2.69 2.52 16.42; C84 9.02 -0.21 15.95; N85 7.86 -0.33 15.05; C86 7.48 -1.74 15.20; H87 9.43 0.79 15.99; H88 9.82 -0.89 15.63; H89 8.73 -0.49 16.98; H90 8.28 -2.41 14.82; H91 6.50 -1.95 14.73; H92 7.37 -2.01 16.26; C93 7.40 4.07 15.57; N94 7.80 2.81 14.92; C95 9.24 2.81 14.99; H96 6.38 4.03 15.91; H97 7.53 4.93 14.88; H98 8.03 4.28 16.44; H99 9.64 2.89 16.01; H100 9.68 1.87 14.57; H101 9.69 3.71 14.48; C102 7.42 2.13 17.88; N103 6.25 1.82 17.09; C104 5.09 1.96 17.93; H105 8.33 2.09 17.30; H106 7.35 3.13 18.35; H107 7.52 1.42 18.71; H108 5.22 1.44 18.89; H109 4.90 3.02 18.18; H110 4.20 1.56 17.45", "the path's end": "Mo51 5.46 0.00 12.64; Mo52 4.55 2.44 12.79; Mo54 9.12 -2.59 12.59; Mo55 8.16 0.01 12.73; Mo56 7.23 2.57 12.76; Mo60 10.05 2.57 12.57; Mo64 1.83 2.66 12.66; Ta65 6.57 0.83 15.15; C66 4.38 -1.52 15.67; N67 5.56 -0.75 15.99; C68 6.05 -1.30 17.26; H69 3.89 -1.13 14.77; H70 4.62 -2.59 15.48; H71 3.65 -1.50 16.50; H72 6.95 -0.78 17.61; H73 6.29 -2.36 17.14; H74 5.29 -1.23 18.05; C75 3.07 3.77 15.33; N76 3.03 2.60 14.45; C77 2.72 1.45 15.30; H78 2.07 4.03 15.70; H79 3.47 4.66 14.82; H80 3.73 3.58 16.19; H81 2.47 0.55 14.72; H82 1.84 1.66 15.92; H83 3.57 1.19 15.94; C84 9.54 0.10 15.70; N85 8.35 -0.35 14.96; C86 8.29 -1.79 15.21; H87 9.70 1.17 15.59; H88 10.44 -0.42 15.33; H89 9.44 -0.13 16.77; H90 9.18 -2.31 14.75; H91 7.35 -2.23 14.88; H92 8.41 -2.02 16.28; C93 6.76 4.00 15.42; N94 7.60 2.92 14.89; C95 8.96 3.36 15.10; H96 5.71 3.74 15.38; H97 6.93 4.94 14.83; H98 7.04 4.27 16.45; H99 9.26 3.42 16.16; H100 9.73 2.69 14.65; H101 9.12 4.40 14.73; C102 7.41 2.18 17.84; N103 6.33 1.59 17.07; C104 5.20 1.46 17.97; H105 8.32 2.27 17.26; H106 7.15 3.17 18.26; H107 7.65 1.54 18.71; H108 5.50 1.02 18.94; H109 4.76 2.44 18.19; H110 4.42 0.83 17.55"}, "notes_on_the_results": {"doubts": ["The path's start is a minimum at -2.47 eV in r²SCAN+rVV10, in which Ta65–N76 parted already. No saddle was located for that, and the path covers only the way on from there."]}, "run_times": ["search for the step's paths with the learned potential PET-MAD and D3(BJ) (110 atoms): 8,598 s on 16 vCPUs (AMD EPYC).", "first guesses at the step's saddles with the learned potential PET-MAD and D3(BJ) (110 atoms): 525 s on 16 vCPUs (AMD EPYC).", "searches for saddles and their ends with a learned potential, and not DFT, 3 runs (110 atoms): 43 to 698 s each on one shared H100.", "turning groups about their bonds, with no energies: 2 s on 4 vCPUs (Intel Xeon).", "relaxations with a learned potential, and not DFT, 2 runs (110 atoms): 52 to 82 s each on one shared H100.", "checks of the proposed structures with the learned potential PET-MAD and D3(BJ), 2 runs (110 atoms): 28 to 130 s each on 8 vCPUs (AMD EPYC).", "r²SCAN+rVV10 relaxation in our DFT code, with the learned potential PET-MAD choosing the steps, 8 runs (64 to 110 atoms): 112 to 1,274 s each on 16 vCPUs (AMD EPYC, Intel Xeon).", "r²SCAN+rVV10 single point in our DFT code, with a search for lower electronic states, 10 runs (64 to 110 atoms): 609 to 2,569 s each on 16 vCPUs (AMD EPYC, AMD EPYC 9755, Intel Xeon).", "r²SCAN+rVV10 relaxation of a molecule in our DFT code, with the learned potential PET-MAD choosing the steps (46 atoms): 51 s on 16 vCPUs (AMD EPYC).", "r²SCAN+rVV10 single point of a molecule in our DFT code, with a search for lower electronic states (46 atoms): 48 s on 16 vCPUs (AMD EPYC).", "r²SCAN+rVV10 search for saddles and their ends in our DFT code, with the learned potential PET-MAD choosing the steps (110 atoms): 5,557 s on 16 vCPUs (AMD EPYC).", "search for the lowest product with the learned potential PET-MAD and D3(BJ) (110 atoms): 767 s on 16 vCPUs (AMD EPYC).", "rev-vdW-DF2 single point in our DFT code, with a search for lower electronic states, 2 runs (64 to 110 atoms): 363 to 1,250 s each on 16 vCPUs (AMD EPYC, Intel Xeon).", "RPBE single point in our DFT code, with a search for lower electronic states, 2 runs (64 to 110 atoms): 353 to 358 s each on 16 vCPUs (AMD EPYC).", "rev-vdW-DF2 single point of a molecule in our DFT code, with a search for lower electronic states (46 atoms): 58 s on 16 vCPUs (Intel Xeon).", "RPBE single point of a molecule in our DFT code, with a search for lower electronic states (46 atoms): 44 s on 16 vCPUs (Intel Xeon).", "rev-vdW-DF2 single points on 2 structures in our DFT code, with a search for lower electronic states (110 atoms): 1,293 s on 16 vCPUs (Intel Xeon).", "RPBE single points on 2 structures in our DFT code, with a search for lower electronic states (110 atoms): 1,047 s on 16 vCPUs (Intel Xeon).", "r²SCAN+rVV10 force constants by finite differences in our DFT code, 4 runs (46 to 110 atoms): 215 to 5,203 s each on 16 vCPUs (AMD EPYC, Intel Xeon)."]}